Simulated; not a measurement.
{"formula": "Sr3Sn4", "space_group": "Cmcm", "property": "Bader charges", "method": {"name": "r²SCAN, with Bader's analysis of the density", "program": "our DFT code", "known_error": "In our tests on over 100 crystals, our DFT code's and VASP's mean charges of an element differed by 0.01 e in the median, and by about 0.3 e at most, in perchlorates, where our DFT code's match a calculation with all the electrons."}, "notes": ["Sites are numbered by element in the order of the structure's list, and are given only where an element's atoms differ by 0.05 e or more.", "A Bader charge is not an oxidation state: in a salt it's usually smaller, and in an alloy it also counts how the atoms share the space.", "Our own script averages the atoms' charges, and gives any maximum of the density on a bond between two like atoms of a non-metal or metalloid to those atoms.", "Electrons between the atoms, as in an electride, count as an atom's unless the density has a maximum there.", "The values leave out spin–orbit coupling."], "structure": {"cell": {"a": 4.941, "b": 12.005, "c": 15.71}, "sites": [["Sr", "4c", 0, 0.0125, 0.25], ["Sr", "8f", 0, 0.2966, 0.0982], ["Sn", "4a", 0, 0, 0], ["Sn", "4c", 0, 0.7311, 0.25], ["Sn", "8f", 0, 0.4158, 0.6022]], "relaxed_in": "r²SCAN", "starting_structure": "a calculated one from the Alexandria database"}, "values": {"mean_charges_e": {"Sr": 1.35, "Sn": -1.01}, "charges_of_unlike_sites_e": {"Sn1": -0.62, "Sn2": -1.26, "Sn3": -1.08}, "mean_basin_volumes_Å3": {"Sr": 22.2, "Sn": 41.6}}, "ground_state": {"method": "r²SCAN", "program": "our DFT code", "energy_above_hull_meV_per_atom": 57, "magnetic_order": "none"}, "run_times": {"this_property": ["Our DFT code, r²SCAN single point with Bader charges (14 atoms, 192 k-points): 23 s on 16 vCPUs (AMD EPYC)."]}}